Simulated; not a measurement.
{"material": "amorphous Ge₂₅Se₄₈Te₂₇", "nominal_atomic_percent": {"Ge": 25.0, "Se": 48.0, "Te": 27.0}, "how_its_cells_were_made": "A learned potential (a NEP) cooled 6 melts of about 100 atoms (starting temperature 1200 K) at 0.7 K/ps, under 0.3 GPa, and another, PET-MAD, annealed them. VASP, in r²SCAN+rVV10 without spin, then relaxed each glass's atoms and volume at 0 K. The melts were cooled under a load, which was chosen to bring six trial glasses near their measured densities. So fast a quench leaves more disorder than a real glass has, and the composition may really crystallise or unmix.", "cell": "Number 6 of 6. One cell's values scatter about the glass's.", "atoms_in_the_cell": {"Ge": 25, "Se": 48, "Te": 27}, "structure": {"method": "A learned potential's quench, last relaxed in r²SCAN+rVV10 by our DFT code.", "cubic_cell_side_angstrom": 14.924, "positions_angstrom": {"Ge": [[6.81, 6.01, 12.56], [10.7, 9.53, 5.24], [3.48, 11.03, 1.88], [4.42, 7.24, 2.18], [1.9, 2.42, 13.37], [8.89, 14.57, 3.34], [7.76, 14.77, 14.67], [0.08, 4.15, 8.21], [8.4, 0.44, 8.08], [4.56, 4.33, 14.86], [6.58, 1.63, 5.2], [7.9, 8.3, 6.95], [5.48, 12.49, 14.19], [0.8, 10.49, 6.91], [8.25, 3.55, 14.84], [6.0, 5.78, 5.09], [13.73, 4.43, 13.36], [14.32, 2.55, 5.01], [5.25, 14.05, 2.93], [0.19, 14.12, 6.51], [12.9, 5.71, 1.09], [12.98, 9.73, 8.11], [11.51, 0.46, 5.86], [2.66, 2.28, 9.72], [1.87, 11.96, 13.36]], "Se": [[6.08, 8.18, 13.1], [3.4, 4.54, 9.4], [11.3, 10.99, 7.01], [5.19, 4.28, 12.58], [10.77, 10.62, 10.88], [1.91, 12.44, 0.75], [4.03, 12.23, 12.36], [3.35, 1.4, 11.81], [4.03, 5.54, 3.8], [8.4, 1.93, 3.68], [14.12, 5.9, 9.61], [1.17, 1.05, 5.4], [7.02, 1.76, 9.55], [3.39, 6.41, 0.22], [14.7, 11.22, 8.93], [11.61, 10.27, 3.14], [0.3, 2.15, 9.47], [3.53, 12.63, 3.68], [7.92, 1.73, 13.27], [8.36, 9.7, 5.11], [10.92, 0.38, 10.37], [7.87, 9.46, 9.04], [3.08, 2.57, 0.49], [10.44, 13.54, 4.81], [10.1, 1.89, 7.21], [6.38, 3.83, 1.38], [14.4, 8.51, 6.63], [5.33, 14.64, 0.5], [6.86, 14.57, 6.47], [14.44, 7.26, 1.99], [3.07, 9.82, 7.05], [9.7, 14.4, 1.09], [7.21, 12.9, 3.45], [14.05, 3.65, 0.68], [7.9, 6.12, 3.75], [5.58, 10.71, 0.83], [12.62, 6.51, 13.8], [2.83, 8.98, 2.86], [4.64, 1.18, 3.9], [7.57, 12.95, 13.14], [12.45, 1.55, 3.96], [8.85, 5.51, 13.7], [10.95, 5.12, 2.35], [0.86, 3.92, 3.71], [13.21, 3.76, 6.71], [13.01, 14.59, 7.51], [5.65, 7.53, 6.67], [0.51, 13.74, 12.4]], "Te": [[1.8, 13.69, 8.55], [1.22, 4.75, 12.46], [12.64, 12.06, 12.06], [6.96, 7.85, 2.1], [8.44, 9.21, 12.62], [8.7, 3.45, 10.5], [0.61, 9.82, 12.55], [3.81, 0.58, 8.12], [0.14, 12.05, 4.94], [3.7, 10.27, 9.47], [10.49, 2.95, 1.09], [2.36, 4.67, 7.07], [11.47, 7.06, 5.44], [9.53, 6.26, 7.2], [6.84, 11.67, 8.37], [11.86, 4.75, 10.02], [2.56, 8.45, 11.19], [9.2, 13.29, 9.3], [14.91, 6.25, 4.26], [7.4, 5.84, 10.02], [9.15, 10.5, 14.92], [11.05, 14.2, 12.62], [0.07, 0.65, 14.1], [11.99, 8.51, 10.19], [12.37, 2.79, 11.9], [6.2, 3.73, 6.68], [10.48, 8.58, 1.59]]}}, "density": {"method": "The volume that VASP's r²SCAN+rVV10 gave after the learned potential's quench.", "known_error": "It was about 4% under the measured density in 32 chalcogenide glasses and films.", "g_per_cm3": 4.52}, "thermal_conductivity": {"method": "Calculated by the harmonic theory of Allen and Feldman, in r²SCAN+rVV10 without spin, by our plane-wave PAW DFT code. That relaxed the cell's atoms again at its volume, to 0.003 eV/Å, and found its force constants by perturbation theory, at 300 eV and Γ. They were interpolated to 4×4×4 wavevectors, with the long-ranged forces of the Born charges. A mode's diffusivity sums its couplings to the others by the heat flux, and we gave that sum's delta function a Gaussian's standard deviation of 0.34 meV, which is four spacings of the lower half of the modes. The modes have Bose–Einstein statistics, and the structure is frozen at every temperature. Anharmonicity, the long free paths of sound waves, any electrons' heat and a film's interfaces are left out.", "known_error": "It usually reads low, and it failed its check on changes. For about 35 chalcogenide glasses and films at room temperature, it gave a median of about 0.75 of the measured value, and 0.6 to 1.15 for eight in ten. Most bulk selenides read about 0.7, as did Ge₂Sb₂Te₅, the best-measured film, while one laboratory's films and two Te-rich glasses mostly read high. It followed the changes among bulk Ge–Ga–Se glasses, but among like tellurides it did worse than assuming none. Other temperatures are unchecked, and many such glasses soften or crystallise below 600 K.", "cautions": ["Some of these results are doubtful; see the notes after them."], "at_300_k_w_per_m_k": 0.116, "along_x_y_and_z_at_300_k_w_per_m_k": [0.109, 0.124, 0.114], "by_temperature_w_per_m_k": {"100 K": 0.106, "150 K": 0.111, "200 K": 0.114, "250 K": 0.115, "300 K": 0.116, "400 K": 0.116, "500 K": 0.117, "600 K": 0.117}, "notes_on_the_results": {"cautions": ["In this cell, some interpolated modes away from Γ are imaginary, and are left out."]}}, "dielectric_response": {"method": "Perturbation theory in r²SCAN+rVV10 by our DFT code, on one shifted k-point, with the ions' part from the harmonic modes at Γ. One soft mode can dominate that part in a cell.", "known_error": "These weren't checked against measurements, and defect levels in a quenched cell's gap can inflate them. In 99 chalcogenide cells the electronic constant was a median 6% above that of a method in VASP, and the static one 9%. In this cell, the program warned that the k-points may be too few for this response.", "electronic_dielectric_constant": 8.18, "static_dielectric_constant": 12.5, "mean_born_charges_e": {"Ge": 2.42, "Se": -1.26, "Te": -0.01}}, "run_times": ["r²SCAN+rVV10 relaxation, perturbation theory with a field and Allen–Feldman sums in our DFT code (100 atoms): 1,993 s on 16 vCPUs (AMD EPYC)."]}